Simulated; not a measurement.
{"formula": "V3Sn", "space_group": "Cmcm", "property": "surface energy and work function", "of": {"face": "(1 1 0)", "termination": "Sn, with V at 0.22 Å beneath it as cut"}, "method": {"name": "r²SCAN on a slab", "program": "dft", "known_error": "In our r²SCAN tests on four faces of Fe and Ni, work functions were 0.25 to 1.0 eV too low, and Fe's mean surface energy matched measurement; other magnets' are untested."}, "notes": ["The slab was started in the crystal's magnetic order, and no other was tried at the face.", "The surface stress is rough: in our test on one face of a metal, it went from 0.8 to 1.9 N/m with the mesh and the thickness.", "The moments are sizes, for each element's outermost atoms, however deep those lie. Each is within a sphere whose radius is about 0.4 of its atom's shortest bond, so a change in that bond at the face changes the value by that alone.", "The cut breaks 31.0 V–Sn (2.78 to 2.91 Å) and 15.5 V–V (3.07 to 3.14 Å) bonds per nm², for the two new faces together.", "The slab is bare and stoichiometric. A learned potential (PET-OMat) chose its cut and starting positions, from which r²SCAN relaxed it, with its middle held. A reconstruction may have been missed, and no other thickness was tried.", "The values leave out spin–orbit coupling.", "The remaining notes are on the crystal's structure and ground state.", "A real form can lie above another if it is made at high pressure or temperature. DFT can also misrank two forms, as r²SCAN puts rutile above anatase, and hcp Co above bcc.", "r²SCAN can give a metal moments that are too large, or that the real one lacks, and can choose the wrong order."], "caution": "The crystal's structure or ground state is in some doubt; see the notes after the results.", "structure": {"cell": {"a": 5.556, "b": 9.977, "c": 4.522}, "sites": [["V", "4c", 0, 0.1637, 0.25], ["V", "8g", 0.2172, 0.9284, 0.25], ["Sn", "4c", 0, 0.6665, 0.25]], "relaxed_in": "r²SCAN", "starting_structure": "a measured one from the Crystallography Open Database", "slab": {"atoms": 24, "thickness_A": 14.6, "surface_cell": {"a": 4.52, "b": 5.71, "gamma": 90.0}}}, "values": {"surface_energy_J_per_m2": 1.35, "work_function_eV": 4.76, "tensile_surface_stress_averaged_over_directions_N_per_m": 1.1, "outer_atoms_move_out_from_slab_middle_A": {"Sn": 0.1}, "moment_within_spheres_of_topmost_atoms_μB": {"V": 0.04}, "their_moment_within_spheres_in_the_crystal_μB": {"V": 0.86}}, "ground_state": {"method": "r²SCAN", "program": "dft", "energy_above_hull_meV_per_atom": 52, "magnetic_order": "ferrimagnetic"}, "notes_on_the_results": {"notes": ["The remaining notes are on the crystal's structure and ground state.", "The crystal's relaxation began in space group P6_3/mmc with 8 atoms in the primitive cell, and didn't keep that symmetry.", "The crystal lies 52 meV per atom above another structure of this formula, a measured one (COD 1540204) in space group Pm-3n."]}, "run_times": {"this_property": ["The learned potential PET-OMat, first guess at the structure, which DFT may not use (8 atoms): 7 s on 4 vCPUs (AMD EPYC).", "The learned potential PET-OMat, screening and relaxations of candidate slabs, 3 runs (at most 96 atoms): from 48 s (1 face) to 3.6 min (12 faces) on 16 vCPUs (AMD EPYC), summing to 5.9 min.", "r²SCAN relaxation in a fixed cell, 3 runs (24 atoms, spin-polarised, cell with vacuum): from 62 s (56 k-points, 6 steps) to 85 s (56 k-points, 7 steps) on 16 vCPUs (AMD EPYC), summing to 3.8 min.", "r²SCAN single point, 6 runs (spin-polarised): from 20 s (8 atoms, 1,500 k-points) to 82 s (24 atoms, 120 k-points, cell with vacuum) on 16 vCPUs (AMD EPYC), summing to 5.2 min.", "Together these used 4.0 vCPU-hours.", "These runs were for 3 cuts of its faces together."]}}